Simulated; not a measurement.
{"formula": "Hf2Co3Ru", "space_group": "R-3m", "property": "magnetic ordering temperature, exchange couplings and magnons", "method": {"name": "r²SCAN linear response, with a classical Monte Carlo", "program": "The DFT code and UppASD 6.0.2"}, "notes": ["The spins are turned slightly, with all the electrons free to relax, and the energy is mapped on E = −Σ J e·e over pairs of unit vectors, so a positive J favours parallel spins.", "The Curie–Weiss temperature is much rougher than an ordering temperature, and can have the wrong sign where couplings compete.", "A coupling's neighbours are the number of such pairs that an atom of its first site has, on average.", "The values leave out spin–orbit coupling.", "The remaining notes are on the crystal's structure and ground state.", "r²SCAN puts the magnetic metals Cr, Fe and Co too low in energy beside many of their compounds, so one that has been made can seem unstable, most of all where that element is among its competing phases.", "r²SCAN can give a metal moments that are too large, or that the real one lacks, and can choose the wrong order."], "values": {"curie_temperature_K": 611, "mean_field_temperature_K": 863, "curie_weiss_temperature_K": 863, "model_keeps_the_order": true, "magnon_bandwidth_meV": 504, "spin_wave_stiffness_meV_Å2": 538, "exchange_stiffness_pJ_per_m": 10, "mean_spins_with_what_they_induce_μB": {"Co": 1.38}, "chief_couplings": [{"pair": "Co–Co", "distance_Å": 2.44, "neighbours": 4, "J_meV": 40.6}, {"pair": "Co–Co", "distance_Å": 4.23, "neighbours": 4, "J_meV": 7.3}, {"pair": "Co–Co", "distance_Å": 4.41, "neighbours": 4, "J_meV": 6.8}, {"pair": "Co–Co", "distance_Å": 4.89, "neighbours": 4, "J_meV": -2.7}, {"pair": "Co–Co", "distance_Å": 4.89, "neighbours": 2, "J_meV": 0.1}, {"pair": "Co–Co", "distance_Å": 5.04, "neighbours": 2, "J_meV": 13.5}, {"pair": "Co–Co", "distance_Å": 5.04, "neighbours": 4, "J_meV": 1.6}, {"pair": "Co–Co", "distance_Å": 6.47, "neighbours": 8, "J_meV": -1.1}]}, "structure": {"cell": {"a": 4.888, "c": 12.524}, "sites": [["Hf", "6c", 0, 0, 0.3773], ["Ru", "3a", 0, 0, 0], ["Co", "9d", 0.5, 0, 0.5]], "relaxed_in": "r²SCAN", "starting_structure": "a guess, made by putting other elements into a known structure and scaling its cell"}, "ground_state": {"method": "r²SCAN", "program": "dft", "energy_above_hull_meV_per_atom": 123, "magnetic_order": "ferromagnetic"}, "notes_on_the_results": {"notes": ["In this calculation it is a metal. The moments on Hf (0.34 μB) and Ru (0.48 μB) count as induced, and not as spins. Induced moments are by Hirshfeld's partitioning.", "All of one atom's couplings add up to: Co +223 meV. The model fades them out between 12 and 24 Å, and each sum is of the faded ones, though the chief couplings are given whole.", "In the model this order is stable against every small turn, so no spiral, canting or other order lies lower.", "The magnons are from linear spin-wave theory without anisotropy. Their stiffness is the geometric mean of three principal values that run from 450 to 770 meV Å². The higher magnons would be broadened by the electrons' spin flips.", "The response is on a k-mesh of 1,024 points, with a smearing of 0.1 eV.", "A metal's distant couplings converge slowly. In our test on 142 metals of up to 16 atoms, by the force theorem, a k-mesh 1.5 times as fine, with the couplings faded out by 36 Å, changed the mean-field temperature by a median 1%. It changed those stiffnesses and magnon speeds that we would give as values by a median 3%, and one in ten by over 14%, and it reversed the order's stability against small turns in 9 of the metals."]}, "run_times": {"this_property": ["r²SCAN single point (6 atoms, 6×6×6 k-mesh, spin-polarised, light settings): 9 s on 4 vCPUs (AMD EPYC).", "r²SCAN single point with exchange couplings (6 atoms, 1,024 k-points, spin-polarised): 20 min on 4 vCPUs (Intel Xeon).", "UppASD, classical Heisenberg Monte Carlo temperature scan with the model's ground state and spin waves (3 spins and 3,003 couplings per cell, supercells of some thousands of spins): 7.4 min on 4 vCPUs (AMD EPYC).", "Together these used 1.8 vCPU-hours."]}}